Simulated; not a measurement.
{"formula": "RbC4N5", "space_group": "P2_1/c", "property": "orbital make-up of the electronic states", "method": {"name": "r²SCAN, with Löwdin's projections of the states", "program": "our DFT code", "known_error": "In our tests on 61 crystals, our DFT code and VASP agreed within 0.05 eV on a centre and 1 point on a share nine times in ten, but another choice of orbitals often changes a share by 10 to 60% of itself, and typically moves a centre by 0.1 eV, or by 0.3 for an early metal's d and 0.7 for a metal's p."}, "notes": ["Our DFT code projects the states on free atoms' orbitals, made orthogonal by Löwdin's method, and our own script averages over energy, so counts and shares are approximate.", "A shell's centre is the mean energy of the middle 80% of its filled states, over all its element's atoms, and its marks are the means around their 10% and 90% points. Its count includes its share of the bonds, so a formally empty shell has one too.", "Energies are from the valence-band top, and states are counted down to −12 eV, or −17 for Rb 4p. A shell may have gaps between its marks, so its centre is a mean and needn't be a level. Weight in a distant band can pull a mark far out, and the centre too.", "The shares of the highest filled and the lowest empty state are means over any states that are degenerate with them. Those within 0.3 eV can differ, since a flatter band nearby can outweigh that state.", "The rest of the states lies in shells that aren't named, such as most elements' outer s, or in no orbital, as between the atoms. Most metals' empty p shells aren't projected on, so their neighbours' counts and shares take in part of that weight.", "These states are calculated without spin–orbit coupling, which would split Rb 4p.", "The remaining notes are on the crystal's structure and ground state.", "The gap in r²SCAN is typically 20 to 30% too narrow, by our tests."], "caution": "Some of these results are doubtful; see the notes after them.", "values": {"filled_shells": {"Rb 4p": {"electrons_per_atom": 6.0, "centre_eV": -8.17, "lower_mark_eV": -8.4, "upper_mark_eV": -7.9}, "C 2p": {"electrons_per_atom": 2.6, "centre_eV": -4.86, "lower_mark_eV": -10.5, "upper_mark_eV": -0.7}, "N 2p": {"electrons_per_atom": 3.4, "centre_eV": -2.62, "lower_mark_eV": -7.3, "upper_mark_eV": -0.3}}, "shares_within_0.3_eV_of_the_valence_band_top_percent": {"N 2p": 55, "C 2p": 42, "the rest": 3}, "shares_within_0.3_eV_of_the_conduction_band_bottom_percent": {"N 2p": 51, "C 2p": 46, "the rest": 4}, "shares_of_the_highest_filled_state_percent": {"N 2p": 53, "C 2p": 46, "the rest": 1}, "shares_of_the_lowest_empty_state_percent": {"N 2p": 51, "C 2p": 45, "the rest": 4}}, "structure": {"cell": {"a": 9.424, "b": 10.64, "c": 7.069, "beta": 102.88}, "sites": [["Rb", "4e", 0.1806, 0.1486, 0.4316], ["C", "4e", 0.1922, 0.5445, 0.4852], ["C", "4e", 0.1938, 0.6764, 0.4755], ["C", "4e", 0.3075, 0.7396, 0.0478], ["C", "4e", 0.4516, 0.7367, 0.6467], ["N", "4e", 0.0765, 0.7458, 0.3923], ["N", "4e", 0.1169, 0.6346, 0.9139], ["N", "4e", 0.192, 0.064, 0.9955], ["N", "4e", 0.2548, 0.6224, 0.0066], ["N", "4e", 0.4297, 0.2182, 0.7711]], "relaxed_in": "r²SCAN", "starting_structure": "a measured one from the Crystallography Open Database"}, "ground_state": {"method": "r²SCAN", "program": "our DFT code", "energy_above_hull_meV_per_atom": 294, "magnetic_order": "none"}, "notes_on_the_results": {"notes": ["What a shell has below the lowest energy that is counted, as in the 2s bands of N, O and F, is left out, so its count can be short. That limit may run through a band here, so the marks and centres of C 2p may depend on it.", "The highest energy at which Rb 4p holds most of the states is −8.05 eV, with no empty range between that and the next filled states."]}, "run_times": {"this_property": ["Our DFT code, r²SCAN single point with density of states (40 atoms, 36 k-points, 288-point k-mesh for the density of states): 98 s on 16 vCPUs (AMD EPYC)."]}}